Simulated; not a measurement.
{"formula": "BaZr0.095Sn0.905O3", "space_group": "Pm-3m", "property": "random alloy", "of": {"alloy": "BaZr1-xSnxO3", "x": 0.905}, "method": {"name": "r²SCAN on a special quasirandom cell of 105 atoms, at 0 K and without the entropy of mixing; the gap is HSE06's without spin–orbit coupling, self-consistent on one k-point, plus what a dense mesh adds in the end members, and with degenerate band edges averaged", "program": "The DFT code, and icet 4.0 for the arrangement", "known_error": "In our tests on seven alloys with a gap and no moments, whose interaction parameters were between 0 and 0.25 eV, those lay 0.03 eV from measured or fitted values on average, usually above."}, "notes": ["In our tests two codes' mixing energies differed by up to 1.3 meV per atom, which here would be 0.08 eV in the interaction parameter.", "The cell holds only 2 Zr atoms, so it is a rough stand-in for a random alloy.", "The distances are means over each shared site's 6 nearest atoms.", "Our list of phases has no other structure of this formula, so none was compared."], "structure": {"cell": {"a": 4.138}, "sites": [["Ba", "1a", 0, 0, 0], [{"Zr": 0.095, "Sn": 0.905}, "1b", 0.5, 0.5, 0.5], ["O", "3c", 0, 0.5, 0.5]], "relaxed_in": "r²SCAN", "starting_structure": "one between the relaxed BaZrO3 and BaSnO3, both begun in the structure of BaZrO3, which is a measured one from the Crystallography Open Database"}, "values": {"band_gap_eV": null, "end_members_gaps_in_this_structure_eV": {"BaZrO3": 4.69, "BaSnO3": 2.51}, "mixing_energy_meV_per_atom": -6.3, "interaction_parameter_eV_per_shared_site": -0.364, "formation_energy_eV_per_atom": -2.577, "density_g_per_cm3": 7.06, "volume_Å3_per_atom": 14.17, "volume_above_vegards_law_percent": 0.0, "mean_nearest_neighbour_distances_Å": {"Zr–O": 2.09, "Sn–O": 2.07}}, "ground_state": {"method": "r²SCAN", "program": "dft", "energy_above_hull_meV_per_atom": 0}, "notes_on_the_results": {"notes": ["Its gap in HSE06 has no value. Taken as they stand, this cell's levels give 3.07 eV, but that is 0.3 eV above the line between the end members' gaps, and so small a cell probably lacks the clusters that would narrow it.", "Among measured and predicted phases the hull is of BaSnO3 (Pm-3m) and Ba3ZrSn2O9 (P-3m1), and lies 5 meV per atom below the end members in this structure, from which the mixing energy is taken. The alloy lies below that hull.", "The structure is the supercell's average, in BaZrO3's symmetry, and the atoms lie up to 0.03 Å from its sites. A learned potential took the relaxation's first steps, and DFT finished it.", "The formation energy is relative to bcc Ba, grey Sn, ω-Zr (lower in r²SCAN than its usual form) and O₂ molecules."]}, "run_times": {"this_property": ["r²SCAN single point, 6 runs (5 atoms): from 3 s (500 k-points) to 8 s (168 k-points) on 4 vCPUs (AMD EPYC), summing to 33 s.", "r²SCAN relaxation, 2 runs (5 atoms, 128 k-points, 4 steps): 3 to 6 s each on 4 vCPUs (AMD EPYC).", "r²SCAN relaxation (105 atoms, 2×2×2 k-mesh, 4 steps): 62 s on 16 vCPUs (AMD EPYC).", "r²SCAN single point with band energies, 6 runs (5 atoms): from 2 s (128 k-points, bands at 4 k-points) to 9 s (128 k-points, bands at 49 k-points) on 4 vCPUs, summing to 30 s.", "r²SCAN single point with band energies (105 atoms, 1 k-point, bands at 2 k-points): 22 s on 16 vCPUs (AMD EPYC).", "The learned potential PET-MAD, first guess at the structure, which DFT may not use (5 atoms): 15 s on 4 vCPUs (AMD EPYC).", "The learned potential PET-MAD, relaxations of the shaken end members, with the choice of their supercell (105 atoms): 60 s on 4 vCPUs (Intel Xeon).", "HSE06 single point with band energies, 4 runs (5 atoms, bands at 2 k-points): from 7 s (5×5×5 k-mesh) to 12 s (21 k-points) on 16 vCPUs (AMD EPYC), summing to 37 s.", "icet and the learned potential PET-MAD, search for a special quasirandom structure, and its relaxation to start DFT from (105 atoms): 28 s on 4 vCPUs (Intel Xeon).", "r²SCAN+SOC single point with band energies, 2 runs (5 atoms, 21 k-points, bands at 2 k-points): 6 to 8 s each on 4 vCPUs (AMD EPYC).", "r²SCAN+SOC single point with band energies (105 atoms, 1 k-point, bands at 2 k-points): 98 s on 16 vCPUs (AMD EPYC).", "HSE06 single point with unfolded bands (105 atoms, 1 k-point, bands at 2 k-points): 21 min on 16 vCPUs (AMD EPYC).", "Together these used 6.8 vCPU-hours.", "Its runs, timed or not, include those on its pure end members."]}}